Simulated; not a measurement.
{"formula": "AgInO2", "space_group": "R-3m", "property": "thermal expansion", "method": {"name": "the quasi-harmonic approximation to first order (Grüneisen's relation), by finite displacements in r²SCAN", "program": "The DFT code for the forces and stresses, with our own scripts for the phonons and their sums", "known_error": "In our test of r²SCAN on 31 insulators without moments, mostly simple and all bonded in three dimensions, the mean coefficient near 300 K was typically 9% from the measured one, and nine in ten were within 20%, while the seven whose axes were compared, all uniaxial, were typically 1 × 10⁻⁶/K off along an axis and 4 at worst, which a crystal that expands more may exceed."}, "notes": ["The phonons are frozen waves at 9 special wavevectors, in supercells of up to 16 atoms, with the crystal pulled and pushed by up to 0.8%.", "The modes and the stiffness are kept as at 0 K, so above 300 K a real crystal's coefficient usually rises further than these do.", "The full quasi-harmonic approximation, which lets the crystal soften as it swells and here, as a simplification, takes each frequency as a straight line in the strain, tends to overshoot in insulators.", "The listed modes are at the volume of 0 K, and their Grüneisen parameters are for pressure from all sides. A single mode's is less sure than a group's, above all at a low frequency.", "Left out are defects, melting and other changes of phase, and any anharmonicity beyond the modes' shift with strain.", "A mean coefficient is over the directions, and at one temperature unless a range is named. The bulk moduli are Reuss's bound. Those at 0 and 300 K are the static lattice's at those temperatures' volumes, so they have only the softening that comes from swelling. The modes are grouped by frequency, and their Grüneisen parameters are weighted by heat capacity. Those, the thermal pressures and any compliances are at the volume of 0 K with zero-point motion, and the mean coefficient is the thermal pressure over three times the modulus there.", "Wavevectors q are in the reciprocal axes of the conventional cell.", "The remaining notes are on the crystal's structure and ground state.", "r²SCAN puts Cu's and Ag's filled d levels too high, so such a compound's gap is typically 0.8 to 1.5 eV too narrow, and can close."], "caution": "Some of these results are doubtful; see the notes after them.", "structure": {"cell": {"a": 3.284, "c": 18.951}, "sites": [["Ag", "3a", 0, 0, 0], ["In", "3b", 0, 0, 0.5], ["O", "6c", 0, 0, 0.11]], "relaxed_in": "r²SCAN", "starting_structure": "a measured one from the Crystallography Open Database"}, "values": {"mean_linear_expansion_at_300_K_1e-6_per_K": 6.3, "expansion_by_axis_at_300_K_1e-6_per_K": {"a": 8.0, "b": 8.0, "c": 2.9}, "thermal_pressure_by_axis_at_300_K_MPa_per_K": {"a": 2.3, "b": 2.3, "c": 2.3}, "compliances_at_0_K_per_TPa": {"S11 + S12": 4.82, "S13": -1.28, "S33": 3.85}, "mean_linear_expansion_by_temperature_1e-6_per_K": {"100 K": null, "200 K": 4.9, "300 K": 6.3, "400 K": 7.0, "500 K": 7.4, "700 K": 7.8, "1000 K": 8.0, "1300 K": 8.1}, "mean_linear_expansion_from_300_to_1000_K_1e-6_per_K": 7.5, "fully_quasi_harmonic_expansion_at_300_K_1e-6_per_K": 6.5, "mean_gruneisen_parameter_at_300_K": 0.98, "mean_frequency_by_half_of_the_modes_cm-1": {"lower": 121, "upper": 449}, "gruneisen_parameter_by_half_of_the_modes": {"lower": 0.6, "upper": 1.5}, "part_of_mean_expansion_by_half_of_the_modes_1e-6_per_K": {"lower": 2.4, "upper": 3.9}, "thermal_pressure_at_300_K_MPa_per_K": 2.3, "zero_point_swelling_percent_of_volume": 0.63, "volume_at_300_K_Å3_per_atom": 14.89, "density_at_300_K_g_per_cm3": 7.1, "static_bulk_modulus_GPa": 122, "bulk_modulus_at_0_K_GPa": 120, "bulk_modulus_at_300_K_GPa": 118, "heat_capacity_at_constant_pressure_at_300_K_J_per_K_mol_atoms": 20.7, "specific_heat_at_300_K_J_per_g_K": 0.326, "calculated_wavevectors": [{"at": "q = (0, 0, 3/4)", "percent_of_zone": 6.2, "modes_as_cm-1_and_gruneisen_parameter": [[16, -6.3], [16, -6.3], [73, -0.8], [73, -0.8], [86, 1.5], [219, 1.38], [342, 1.36], [342, 1.36], [358, 1.52], [358, 1.52], [603, 1.36], [638, 1.35]]}, {"at": "q = (1/4, 0, 1/4)", "percent_of_zone": 6.2, "modes_as_cm-1_and_gruneisen_parameter": [[54, 0.4], [55, -0.3], [65, 0.8], [105, 0.0], [179, 1.16], [204, 1.25], [334, 1.49], [388, 1.5], [388, 1.43], [468, 1.38], [525, 1.49], [579, 1.3]]}, {"at": "q = (0, 1/4, 1/2)", "percent_of_zone": 12.5, "modes_as_cm-1_and_gruneisen_parameter": [[50, 0.4], [56, 0.0], [77, 0.6], [106, 0.2], [168, 1.1], [210, 1.31], [322, 1.59], [394, 1.55], [396, 1.37], [466, 1.27], [517, 1.5], [586, 1.32]]}, {"at": "q = (0, 1/4, 5/4)", "percent_of_zone": 6.2, "modes_as_cm-1_and_gruneisen_parameter": [[58, 1.1], [62, -0.4], [98, 0.2], [123, 0.8], [146, 1.1], [203, 1.41], [323, 1.65], [394, 1.57], [396, 1.34], [443, 1.41], [516, 1.34], [606, 1.32]]}, {"at": "q = (1/4, 0, 1)", "percent_of_zone": 12.5, "modes_as_cm-1_and_gruneisen_parameter": [[59, 1.0], [60, 0.1], [97, -0.1], [108, 0.8], [166, 0.9], [197, 1.48], [336, 1.56], [387, 1.52], [388, 1.38], [444, 1.5], [522, 1.33], [601, 1.32]]}, {"at": "q = (0, 1/2, 1/4)", "percent_of_zone": 18.8, "modes_as_cm-1_and_gruneisen_parameter": [[60, 2.6], [62, 0.3], [107, -0.1], [132, 0.1], [151, 1.1], [263, 1.27], [326, 1.69], [413, 1.34], [423, 1.61], [442, 1.57], [529, 1.23], [561, 1.42]]}, {"at": "q = (1/4, 1/4, 3/4)", "percent_of_zone": 12.5, "modes_as_cm-1_and_gruneisen_parameter": [[57, 1.5], [64, 1.1], [104, 0.0], [146, 0.9], [179, 0.95], [235, 1.26], [371, 1.66], [383, 1.51], [412, 1.68], [472, 1.19], [516, 1.37], [563, 1.39]]}, {"at": "q = (1/4, 1/4, 0)", "percent_of_zone": 12.5, "modes_as_cm-1_and_gruneisen_parameter": [[59, 0.6], [64, 2.1], [91, -0.3], [150, 0.9], [187, 1.13], [228, 1.15], [378, 1.46], [382, 1.63], [412, 1.68], [472, 1.21], [538, 1.48], [541, 1.31]]}, {"at": "q = (1/4, 1/4, 3/2)", "percent_of_zone": 12.5, "modes_as_cm-1_and_gruneisen_parameter": [[56, 1.9], [64, 0.8], [116, 0.1], [139, 1.0], [173, 0.8], [241, 1.34], [365, 1.72], [386, 1.46], [409, 1.76], [469, 1.17], [510, 1.33], [573, 1.39]]}]}, "measured": ["Measured: volume 14.63 Å³/atom (diffraction)."], "ground_state": {"method": "r²SCAN", "program": "dft", "energy_above_hull_meV_per_atom": 0, "magnetic_order": "none"}, "notes_on_the_results": {"notes": ["As a check, a set that samples the zone more coarsely (2 special wavevectors, in supercells of up to 16 atoms) gives a mean coefficient of 6.7 × 10⁻⁶/K and a mean Grüneisen parameter of 1.04, both at 300 K. Along an axis the two sets' coefficients differ by up to 1.0 × 10⁻⁶/K. Both sets were chosen by the learned potentials PET-OMAD and PET-MAD, which give 7.6 and 7.8 × 10⁻⁶/K for the mean coefficient at 300 K, on structures that the potentials relaxed and DFT didn't.", "At 100 K these wavevectors give a mean coefficient of 2.2 × 10⁻⁶/K, which may be far off and isn't counted as a result, since they stand poorly for the lowest modes.", "In the coarser set of wavevectors, the Grüneisen parameters of the groups of modes differ by up to 0.11, and their mean frequencies by up to 1%.", "Modes with a negative Grüneisen parameter cancel 9% of what the rest adds to the mean coefficient. In the coarser set that share is 2%.", "In DFT the crystal has no imaginary mode at the wavevectors that were calculated for these numbers, near the volume that zero-point motion gives it. It is stable throughout the zone in the learned potentials PET-OMAD, PET-MAD and PET-OMat, on structures that the potentials relaxed and DFT didn't.", "A separate calculation of its harmonic spectrum, by frozen waves, found no imaginary mode at its own wavevectors."]}, "run_times": {"this_property": ["The learned potential PET-OMAD, relaxation, and quasi-harmonic phonons in supercells (4-atom unit cell): 36 s on 4 vCPUs (AMD EPYC).", "The learned potential PET-MAD, relaxation, and quasi-harmonic phonons in supercells (4-atom unit cell): 39 s on 4 vCPUs (AMD EPYC).", "The learned potential PET-OMat, relaxation, and quasi-harmonic phonons in supercells (4-atom unit cell): 36 s on 4 vCPUs (AMD EPYC).", "r²SCAN single point, 12 runs (4 atoms, 1,323 k-points): 6 to 8 s each on 4 vCPUs (AMD EPYC), summing to 84 s.", "r²SCAN single point, 144 runs (16 atoms): from 15 s (240 k-points) to 35 s (260 k-points) on 16 vCPUs (AMD EPYC), summing to 63 min.", "Together these used 17 vCPU-hours."]}}